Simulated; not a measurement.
{"formula": "TiF3", "space_group": "C2/c", "property": "vacancy", "of": {"defect": "F vacancy", "site": ["F", "8f", 0.2007, 0.051, 0.2444], "charge": 0}, "method": {"name": "r²SCAN+U (U = 1.4 eV on Ti) supercell, relaxed in a fixed cell", "program": "dft", "known_error": ""}, "notes": ["It is in a ferromagnetic supercell of 64 atoms that repeats every 10.4 Å.", "With a U, the energy of elemental F has a shift that is fitted to measured formation enthalpies.", "In the compound the chemical potential of F is at most its element's, and wherever it is lower, the vacancy costs less by as much.", "Only the neutral defect was calculated, though in a crystal with a gap a charged one may cost less.", "An element's sites are numbered in the order in which the structure lists them.", "The remaining notes are on the crystal's structure and ground state.", "In our tests on five chlorides and bromides, the gap in r²SCAN with a U was up to 1.5 eV too narrow. We have tested no fluoride, whose gap may be several eV too narrow.", "r²SCAN+U can choose the wrong magnetic order, or give one to a crystal that really has none.", "A U can give moments to a compound with one d electron that really has none, as it does the metal SrVO₃, and VO₂, whose ions really pair.", "With a U, an order of the d orbitals can distort a crystal far more than it really does."], "values": {"formation_energy_with_its_atom_put_in_its_element_eV": 6.18, "element_as": "F₂'s fitted energy", "change_of_net_moment_muB": 1.0}, "structure": {"cell": {"a": 8.957, "b": 5.312, "c": 5.487, "beta": 122.1}, "sites": [["Ti", "4c", 0.25, 0.25, 0], ["F", "4e", 0, 0.6457, 0.25], ["F", "8f", 0.2007, 0.051, 0.2444]], "relaxed_in": "r²SCAN+U (U = 1.4 eV on Ti)", "starting_structure": "a measured one from the Crystallography Open Database"}, "ground_state": {"method": "r²SCAN+U", "program": "dft", "energy_above_hull_meV_per_atom": 0, "magnetic_order": "ferromagnetic"}, "notes_on_the_results": {"notes": ["Of the sites that DFT relaxed, the cheapest is F2.", "Relaxing moves the nearest atoms: 2 Ti by 0.10 Å inwards on average.", "The crystal's gap in r²SCAN+U is 1.46 eV, and the vacancy leaves 1.0 electrons in it, about 0.5 eV above the valence band.", "Taken as a simple anion's, the vacancy frees one electron. A U can hold it on single atoms, so relaxations were started with it on chosen atoms, and with none chosen. In the lowest, it goes mainly to 1 Ti at 2.0 Å from the empty site. The moment within that atom's sphere is 0.9 μB, against 0.7 in the crystal. Of the three starts, two ended in that state. The start on 1 Ti at 3.9 Å ended with it partly on 1 Ti at 4.5 Å, 0.19 eV higher. Other placements may be lower.", "A learned potential (PET-OMat) gave DFT its first guesses, and found no other low minimum by pushing the atoms around this vacancy. Also relaxed: another F2, at the same energy (its largest move is F's 0.25 Å and its highest filled level lies about 0.4 eV above the valence band); F1, 0.08 eV higher (its largest move is F's 0.37 Å and its highest filled level lies about 1.2 eV above the valence band).", "The remaining notes are on the crystal's structure and ground state.", "The crystal's relaxation began in space group R-3c with 8 atoms in the primitive cell, and didn't keep that symmetry."]}, "run_times": {"this_property": ["The learned potential PET-OMat, relaxations of a supercell with a vacancy (63 atoms, 3 defect positions): 39 s on 16 vCPUs (Intel Xeon).", "r²SCAN+U relaxation in a fixed cell, 10 runs (8 k-points, spin-polarised): from 87 s (64 atoms, 5 steps) to 8.5 min (63 atoms, 19 steps) on 16 vCPUs, summing to 32 min.", "r²SCAN+U single point (8 atoms, 64 k-points, spin-polarised): 12 s on 4 vCPUs (Intel Xeon).", "r²SCAN+U single point, 6 runs (spin-polarised): from 5 s (8 atoms, 6×6×6 k-mesh) to 2.0 min (63 atoms, 3×3×3 k-mesh) on 16 vCPUs, summing to 7.5 min.", "Together these used 11 vCPU-hours.", "Its runs, timed or not, include those on the perfect crystal, but not any shared ones behind its element's energy."]}}